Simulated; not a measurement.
{"formula": "Sr5YZn6", "space_group": "Cmmm", "property": "electric field gradients and quadrupole couplings", "method": {"name": "r²SCAN", "program": "dft", "known_error": "In our tests on 74 crystals, 83 quadrupole couplings of various elements lay typically 10% from the measured ones, and within 25% four times in five, though small ones can be far off."}, "notes": ["The gradients are for atoms at rest. Vzz is the tensor's principal value of largest size. A coupling is the size of eQVzz/h, for the isotope's tabulated quadrupole moment Q (Stone, IAEA, INDC(NDS)-0833, 2021). A site's number counts its element's sites in the structure's order."], "caution": "Some of these results are doubtful; see the notes after them.", "values": {"sites": {"Sr1": {"Vzz_1e21_V_per_m2": -3.07, "asymmetry": 0.05, "isotope": "87Sr", "quadrupole_coupling_size_MHz": 22.6, "highest_NQR_line_MHz": 3.77}, "Sr2": {"Vzz_1e21_V_per_m2": null}, "Sr3": {"Vzz_1e21_V_per_m2": 2.02, "asymmetry": 0.11, "isotope": "87Sr", "quadrupole_coupling_size_MHz": 14.9, "highest_NQR_line_MHz": 2.48}, "Y": {"Vzz_1e21_V_per_m2": 1.74, "asymmetry": 0.15}, "Zn1": {"Vzz_1e21_V_per_m2": 1.76, "asymmetry": 0.62, "Vzz_axis": "along b", "isotope": "67Zn", "quadrupole_coupling_size_MHz": 5.2, "highest_NQR_line_MHz": 1.47}, "Zn2": {"Vzz_1e21_V_per_m2": -1.97, "asymmetry": 0.06, "Vzz_axis": "towards a neighbouring Y", "isotope": "67Zn", "quadrupole_coupling_size_MHz": 5.82, "highest_NQR_line_MHz": 1.74}}}, "structure": {"cell": {"a": 5.395, "b": 16.314, "c": 7.601}, "sites": [["Sr", "2a", 0, 0, 0], ["Sr", "4i", 0, 0.3322, 0], ["Sr", "4j", 0, 0.3309, 0.5], ["Y", "2d", 0, 0, 0.5], ["Zn", "4l", 0, 0.5, 0.285], ["Zn", "8n", 0, 0.1563, 0.266]], "relaxed_in": "r²SCAN", "starting_structure": "a guess, made by putting other elements into a known structure and scaling its cell"}, "ground_state": {"method": "r²SCAN", "program": "dft", "energy_above_hull_meV_per_atom": 73, "magnetic_order": "none"}, "notes_on_the_results": {"notes": ["In 10²¹ V/m², Vzz comes out as +0.26 (asymmetry 0.79) at Sr2. That isn't given as a value, since it changes much with the k-points.", "At Zn2, a coarser mesh of k-points changes the gradient by 6%.", "At Sr1, Sr3 and Y, a coarser mesh of k-points may change the gradient by up to a quarter, or by 0.04 × 10²¹ V/m² where it is small."]}, "run_times": {"this_property": ["r²SCAN single point with electric field gradients, 2 runs (12 atoms): 13 s (270 k-points) and 20 s (560 k-points) on 16 vCPUs (AMD EPYC)."]}}